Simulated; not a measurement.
{"formula": "HfTi2Zn", "space_group": "P4/mmm", "property": "relaxed structure and formation energy", "method": {"name": "r²SCAN", "program": "dft", "known_error": "On alloys and other crystals with few anions or none in our tests, it missed measured formation enthalpies by 0.05 eV per atom and volumes by 1.5% on average. Its competing phases and elements may have used any of our builds. Put on one zero, their energies agreed within 0.13 meV per atom in nine of ten, but about one magnetic run in fifty ended in another state."}, "notes": ["A learned potential took the relaxation's first steps, and DFT finished it. No distortion of lower symmetry was looked for, except any that an order of spins or orbitals brings, so the crystal may be unstable against one.", "The values with spin–orbit coupling rest on a further run, with no atom moved and the spins started along c. All the others leave it out.", "The hull is built from a list of measured and predicted phases of these elements, in the same method. Most of those were relaxed by a learned potential and then loosely by DFT, which in a few left the potential's cell as it was.", "In our tests the cohesive energies of 22 transition metals missed by 0.4 eV per atom on average, and a compound carries its elements' errors in proportion.", "The states at the Fermi level are averaged over about 0.1 eV.", "The formation energy is relative to hcp Hf, ω-Ti (lower in r²SCAN than its usual form) and hcp Zn.", "Our list of phases has no other structure of this formula, so none was compared.", "r²SCAN can give a metal moments that are too large, or that the real one lacks, and can choose the wrong order."], "values": {"formation_energy_eV_per_atom": -0.089, "energy_above_hull_meV_per_atom": 56, "cohesive_energy_eV_per_atom": 4.39, "band_gap_eV": 0.0, "states_at_fermi_level_per_eV_per_atom": 0.79, "unenhanced_sommerfeld_coefficient_mJ_per_K2_per_mol_of_atoms": 1.87, "density_g_per_cm3": 8.06, "volume_Å3_per_atom": 17.5, "magnetic_order": "antiferromagnetic", "kind_of_order_is_decided_in_this_method": true, "net_moment_μB_per_formula_unit": 0.0, "formation_energy_with_spin_orbit_eV_per_atom": -0.091, "band_gap_with_spin_orbit_eV": 0.0, "states_at_fermi_level_with_spin_orbit_per_eV_per_atom": 0.76, "dimensions_of_bonding": 3, "is_polar": false, "nearest_neighbours_Å": {"Hf–Zn": 2.9, "Ti–Ti": 2.9}, "neighbours": {"Hf": "4 Zn at 2.90 Å and 8 Ti at 2.92 Å [cuboctahedron]", "Ti": "4 Ti at 2.90 Å, 4 Hf at 2.92 Å and 4 Zn at 2.92 Å [cuboctahedron]", "Zn": "4 Hf at 2.90 Å and 8 Ti at 2.92 Å [cuboctahedron]"}, "lowest_mixture_of_other_formulas": [{"formula": "Ti2Zn", "space_group": "I4/mmm", "share_of_atoms": 0.5, "formation_energy_eV_per_atom": -0.18, "structure_is_from": "the Materials Project"}, {"formula": "HfTi2", "space_group": "P6/mmm", "share_of_atoms": 0.25, "formation_energy_eV_per_atom": -0.017, "structure_is_from": "OQMD"}, {"formula": "Hf2Zn", "space_group": "I4/mmm", "share_of_atoms": 0.25, "formation_energy_eV_per_atom": -0.202, "structure_is_from": "the Materials Project"}], "energy_above_that_mixture_meV_per_atom": 56}, "structure": {"cell": {"a": 4.105, "c": 4.154}, "sites": [["Hf", "1a", 0, 0, 0], ["Ti", "2e", 0, 0.5, 0.5], ["Zn", "1c", 0.5, 0.5, 0]], "relaxed_in": "r²SCAN", "before_relaxation": {"source": "a calculated one from the Alexandria database", "space_group": "P4/mmm", "cell": {"a": 4.107, "c": 4.148}, "sites": [["Hf", "1a", 0, 0, 0], ["Ti", "2e", 0, 0.5, 0.5], ["Zn", "1c", 0.5, 0.5, 0]]}}, "run_times": {"relaxation_and_ground_state": ["The learned potential PET-MAD, first guess at the structure, which DFT may not use (4 atoms): 12 s on 4 vCPUs (Intel Xeon).", "r²SCAN single point, 10 runs: from 5 s (4 atoms, 432 k-points, light settings) to 21 s (8 atoms, 216 k-points, spin-polarised, light settings) on 4 vCPUs (Intel Xeon), summing to 2.0 min.", "r²SCAN single point (8 atoms, 1,568 k-points, spin-polarised): 33 s on 16 vCPUs (Intel Xeon).", "r²SCAN relaxation, 3 runs (4 atoms, 588 k-points, 5 steps): from 9 s to 19 s (spin-polarised) on 4 vCPUs (Intel Xeon), summing to 45 s.", "r²SCAN relaxation, 3 runs: from 5 s (4 atoms, 3,136 k-points, 4 steps) to 17 s (8 atoms, 294 k-points, spin-polarised, 5 steps) on 16 vCPUs, summing to 36 s.", "r²SCAN single point with band energies (8 atoms, 1,568 k-points, bands at 160 k-points, spin-polarised): 23 s on 16 vCPUs (Intel Xeon).", "r²SCAN single point with density of states (8 atoms, 128 k-points, 1,024-point k-mesh for the density of states, spin-polarised): 13 s on 16 vCPUs (Intel Xeon).", "r²SCAN+SOC single point with density of states (8 atoms, 128 k-points, 1,024-point k-mesh for the density of states): 28 s on 16 vCPUs (Intel Xeon).", "Together these used 47 vCPU-minutes."]}}